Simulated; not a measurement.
{"film": "TiSi2", "face": "C54-TiSi₂(111)", "precursor": "TiCl4", "co_reactants": ["SiH2Cl2"], "about": "A calculated cycle of thermal atomic layer deposition (ALD), in growth on one face of the film itself, so it says nothing of nucleation on another material. Its values are calculated, and use a measurement only where they say so. The precursor and the process may never have been tried, and volatility wasn't calculated. * marks an adsorbed species, (g) a gas and (s) a solid. Formulas show which atoms are joined, and no multiple bonds.", "caveat": "In rev-vdW-DF2's tests of this slab with Cl, CO and an adatom, a finer k-mesh than the energies' moved an energy of adsorption by up to 0.01 eV (1.1%), a wider cell (where the site was the same) by 0.006 eV (0.5%), and more held layers by 0.04 eV (3.5%), where the percentages are of those energies' mean size. The film is taken to be this form of the crystal, though it may grow in another, or be amorphous.", "series": ["Thermal ALD on C54-TiSi₂(111) with SiH2Cl2, in which the metal's precursor changes", "Thermal ALD on C54-TiSi₂(111) from TiCl4, in which the co-reactant changes", "Thermal ALD from TiCl4 and SiH2Cl2, in which the film or its face changes"], "conditions": "TiCl4 at 10 Pa for 2 s, then SiH2Cl2 at 100 Pa for 10 s, each followed by 5 s in vacuum.", "method": {"slab": "The slab was cut from the crystal at rev-vdW-DF2's lattice (a = 4.805, b = 8.267, c = 8.541 Å), and is 6.9 Å thick, with its lowest 42% of atoms held and Si outermost. In rev-vdW-DF2 it had the lowest surface energy of 26 endings of 9 low-index faces that aren't polar, each in its smallest cell, at chemical potentials midway between those of the film's equilibria with its two neighbouring solids.", "dft": "Plane-wave PAW DFT in our DFT code. Each adsorbed fragment and each step was calculated alone on a slab about 11 to 14 Å wide. Learned potentials proposed poses and paths, and rev-vdW-DF2 gave the structures and the adsorbates' harmonic vibrations. r²SCAN+rVV10, optB88-vdW and RPBE are single points on those. optB88-vdW is close kin to rev-vdW-DF2, so their agreement shows little. RPBE has no dispersion, and can leave a molecule unbound on those structures, which acts as a false barrier to its landing, so its kinetics means little for bulky precursors.", "network": "The steps were listed by rule: the loss of each ligand, the scissions of small fragments, chosen transfers of H and of ligands, and the ways to volatile products. A step outside that list may be faster. A metal complex or silane that any of our cycles doses is taken only in the pose in which it lands, even where a step makes it on the face. Some have a form that is lower by 0.2 to about 2 eV, so such a step can be far too slow.", "rates": "Harmonic transition-state theory, on the adsorbates' own modes less a saddle's lowest, with those under 50 cm⁻¹ raised to that, and ideal gases with their full entropy. There's no tunnelling, and equivalent paths count once. Diffusion and a molecule's landing in its adsorbed state are assumed to have no barrier. An atom joins or leaves a solid, with no barrier, as a bare adatom. On a flat face a lone one usually lies well above the solid, so the last ligand may leave more easily at a real step or island. A metal atom can also do so with one of the face's O, as at a kink, and in a further run with one halogen. Either can give etching, which may or may not be real. Where DFT's layers of a compound film's own elements, or of Al or Zn, gather into islands, atoms also pass straight between those and the solids, which can speed etching as well as growth, though a step's values are a lone adatom's. Other atoms first have to leave theirs.", "simulation": "Our own mean-field rate equations, with 15 sites a nm² and nothing fitted to measurements, ran from the clean face for up to 100 cycles. Residues can go on building up for thousands, so even a growth that isn't marked as still changing may later fall, or stop. By-products never return, one with a metal, Si or B but no C or H leaves no faster than its vapour pressure in that functional allows (where it isn't also a reactant, and the calculated solids and 100 Pa of O2 can make it up; RPBE's is often many powers of ten above the others', and can give false etching), and the face keeps its structure. In a cycle, residues stay on top and block the face, and a solid that their chemical potentials favour is only noted. The precursor was also run by itself, on the steps that all its cycles on this face share, and once more with its metal's carbides, nitrides, oxides and phosphides free to grow and one atomic layer of the film within reach. Any carbon of its own can also become graphite, with no barrier, in a third such run, and in no other. In those three its own O, and its N except on a nitride, are crowded as its other fragments are. No other solid has a surface of its own, so the model can miss the growth of an oxide that ends a real window. The cycles ended sooner only where they repeated exactly, or were very slow to integrate. Any others are marked as still changing if their deposit varied by over 5% plus 0.005 atoms a nm² in the last 30, unless they swing. A swing's mean can depend on the time steps. The metal and each calculated compound of the film's two elements can grow, with no barrier to nucleation or to mixing, though a bare metal atom reaches a compound only through its pure solid, and one atomic layer of the earlier film can react in each cycle, or in the whole of a reactant's run by itself. Many windows rest on that depth. Si or B that nothing takes up stays adsorbed, so its dose limits itself by assumption. Bare foreign adatoms that are under 1e-20 a site name no solid, unless the face also holds islands of them, or bare carbon chains.", "crowding": "A fragment's binding weakens as in DFT's layers of it, or of one with the same two or more atoms other than H, and steeply beyond the densest, which a small cell can make too sharp for a large ligand. Any other, and NH3, is raised by the layer's spreading pressure times its van der Waals footprint, and if it's volatile by at most its binding. Any attraction in DFT's layers is left out, unless single atoms gather into islands. A gas with a calculated vapour pressure counts as volatile above 1e-4 Pa, a sharp switch that can itself start or stop the growth. Only this cycle's own layers lend their curves, so another cycle on this face may crowd the same fragment differently. A molecule that may lie on top of the layer takes almost no room, so one that evaporates slowly can pile up past a layer. A metal complex's saddle is raised as its reactants are, and any other by the mean of its two sides. There are no hydrogen bonds between unlike species, so NH3 and H2O are hindered too much. In 5678 of our rev-vdW-DF2 calculations of a fragment or a saddle in a layer of another, made after this rule was chosen, the mean rise was 0.52 eV, and 0.80 eV by this rule, whose mean error was 0.50 eV (77% of the rises' mean size). 40% of those layers were of O, CO, Cl or F, and 75% on pure metals. A full layer can jam, since a step's products need their whole size in it, which can give a false lack of growth. Growth can be very sensitive to those sizes: making one residue 7% smaller cut one cycle's a hundredfold, and giving fragments that differ only in H their own sizes, in place of one, moved some onsets by over 200 K, in several functionals alike. The model also assumes that H crowds only H, that bare metal atoms crowd only each other, that a co-reactant's own O, N, halogen, Si, B, Al or Zn species crowd only each other (but for O beside a halide or oxide precursor), and that all the rest crowd each other. In DFT's layers those groups do crowd each other. The assumption stands in for a real layer's defects and for reactions on top of it, so the groups' amounts can add up to more than a real face holds. One further run has a single group."}, "checks_against_measurements": ["This model missed our pass mark against published processes (70% of each outcome right, and temperatures within 50 K, better than guessing their median and 75% in order). So did an earlier version, whose cases guided its changes. It ran at its own doses, on flat faces, and is fitted to no case, but wasn't built blind to any. Growth counted, self-limited or not, at any temperature that the paper tried, unless one foreign solid stayed favoured. The figures are rev-vdW-DF2's. Its new cases are too few for a pass. Of 6 processes that grew the metal, it grew it in 3, but all of those are just old cases with one more dose. In 6 that grew an oxide or a nitride, it grew no metal, but nothing else either. For 7 precursors, its temperatures of decomposition were a mean 219 K from the published ones (42% of the absolute temperature; +162 K with its sign), or 120 K (23%; +40 K) if their carbon can become graphite, against 85 K for guessing their median. Many of the published ones are only upper bounds, and one is disputed. On the old cases, which are no test of the changes, it grew the metal in 19 of the 24 that did (RPBE in 4, and rev-vdW-DF2 in 2 if every adsorbate crowds every other), and wrongly in 3 of the 11 that didn't. It was off by 78 K (16%; +58 K) in 18 lowest reported temperatures of growth, against 47 K for guessing, and by 267 K (50%; +255 K) in 8 of decomposition, or 126 K (24%; +37 K) with graphite, against 86 K. Temperatures outside 50 to 650 °C count as those ends, and without graphite 9 of the 15 precursors didn't decompose below 650 °C. Most of the processes that grew the metal burn the ligands of Ru, Rh or Ir, and none confirms the model's growth from a chloride, or of a silicide or an aluminide.", "Against the tabulated enthalpies of 26 whole reactions of 12 precursors (halides, carbonyls and RuO₄), for each molecule of precursor, the mean absolute error was 1.57 eV (47% of the mean size) in rev-vdW-DF2, 1.59 (47%) in r²SCAN+rVV10, 1.94 (57%) in optB88-vdW and 1.76 (52%) in RPBE. Every one was too far uphill in every method, so the methods' spread doesn't show this error. VASP repeated three of them in all but RPBE, and was a further 0.05 to 0.36 eV uphill (2% to 13% of the error). In rev-vdW-DF2, 93 differences between them of over 0.3 eV (5.1 on average) were 15% off, and 95% had the right sign. So rev-vdW-DF2 missed our pass mark (0.5 eV and 15%). For 3 that burn two precursors' ligands, the mean absolute error was 5.53 eV (8.9% of the mean size) in rev-vdW-DF2, 4.46 (7.1%) in r²SCAN+rVV10, 5.67 (9.1%) in optB88-vdW and 4.88 (7.8%) in RPBE. So rev-vdW-DF2 missed our pass mark (the same).", "Against 15 barriers of small molecules on Ru, Rh, Ir and NiAl, derived from measurements (three are those of functionals that match molecular beams, one of them RPBE), the mean absolute error was 0.41 eV (46% of the mean size) in rev-vdW-DF2, 0.50 (55%) in r²SCAN+rVV10, 0.35 (39%) in optB88-vdW and 0.16 (18%) in RPBE. On average rev-vdW-DF2 put the 7 from the gas 0.56 eV (77%) too low, the 5 splittings on the surface 0.29 eV (31%) too low and the 3 recombinations 0.28 eV (22%) too high. In rev-vdW-DF2, 29 differences between them of over 0.2 eV (0.87 on average) were 58% off, and 86% had the right sign. So rev-vdW-DF2 missed our pass mark (0.2 eV and 25%, with differences under 50% off and 85% right in sign). RPBE met it. Trends between faces are barely tested. No measured case had a halogen, a precursor or a large ligand, or was on Mo or a silicide.", "Against 9 binding energies of H, O and small molecules on Ru, Rh and Ir, derived from measurements, the mean absolute error was 0.33 eV (29% of the mean size) in rev-vdW-DF2, 0.49 (43%) in r²SCAN+rVV10, 0.33 (29%) in optB88-vdW and 0.29 (25%) in RPBE. In rev-vdW-DF2, all of them were too strong. RPBE's error is mostly that of NH₃ and two alkanes, which it binds too weakly or not at all. In rev-vdW-DF2, 7 differences between them of over 0.2 eV (0.61 on average) were 25% off, and 100% had the right sign. So rev-vdW-DF2 missed our pass mark (0.2 eV and 25%, with differences under 50% off and 85% right in sign). Trends between faces are barely tested. No measured case had a halogen, a precursor or a large ligand, or was on Mo or a compound."], "this_network": {"fragments": 25, "steps": {"with a saddle": 25, "with no saddle on their lowest proposed path": 4, "with an estimated top": 2, "dropped, since a fragment of theirs falls apart by itself": 1, "left out for want of a value": 1}, "layers": 7, "left_out": ["SiCl* + H* → HCl* + Si*"]}, "how_steps_are_given": "All are for the bare face, and count from reactants that lie apart, so crowding changes them. A rate is the constant times each reactant's coverage, and a landing's is for one site at its dose's pressure. The bonds and the prefactor are rev-vdW-DF2's, and the prefactor goes with the electronic barrier at 300 °C. The lists of fastest steps rank only scissions, chosen transfers and desorption, and not additions or most other reverse steps, which may be faster.", "cycle": {"simulation": "rev-vdW-DF2's at 400 °C", "outcome": "no growth of TiSi2", "route": "A closed route for one unit of film, which doesn't run at any useful rate. It's pieced together from the commonest steps in any of that simulation's cycles, with a preference for taking up a co-reactant and for ordinary by-products.", "net": {"reaction": "TiCl4(g) + 4 SiH2Cl2(g) → TiSi2(s) + 2 SiCl2(g) + 8 HCl(g)", "electronic energy, and free energy at 200, 300 and 400 °C with each gas at 1 bar, in eV": {"rev-vdW-DF2": [8.68, 5.36, 4.71, 4.06], "r²SCAN+rVV10": [9.84, 6.51, 5.86, 5.22], "optB88-vdW": [9.45, 6.12, 5.48, 4.83], "RPBE": [8.63, 5.3, 4.66, 4.01]}, "agreement": "The functionals agree on the sign at 300 °C, where they differ by up to 1.20 eV, or 23% of its mean size.", "by_other_methods": {"about": "Enthalpy at 298 K, partly from measurement. The gases and the solid's free atoms are in each method, in Gaussians, with rev-vdW-DF2's vibrations. The atoms condense by their elements' measured enthalpies of sublimation (CRC Handbook, 2000), and a compound forms from its elements in rev-vdW-DF2. It has no spin–orbit coupling, whose lowering of a heavy atom would put deposition further downhill. No rate or simulation uses it. Against the tabulated enthalpies of 12 reductions of gaseous halides and oxides by H₂, the mean absolute error was 0.46 eV (20% of the mean size) in ωB97M-V, 0.55 (23%) in ωB97M(2) and 0.35 (15%) in CCSD(T). So ωB97M-V missed our pass mark (0.5 eV and 15%). On the 26 reactions by which the slabs' methods were checked, the mean absolute error was 0.72 eV (21% of the mean size) in ωB97M-V, 0.85 (25%) in ωB97M(2) and 0.32 (9.4%) in CCSD(T). On the 3 that burn ligands, the mean absolute error was 1.68 eV (2.7% of the mean size) in ωB97M-V, 1.68 (2.7%) in ωB97M(2) and 0.32 (2.1%) in CCSD(T) (on the 1 that gave a value). No scored case had Rh or Ir.", "enthalpy_at_25_°C_eV": {"CCSD(T)": 8.19, "ωB97M-V": 7.78, "ωB97M(2)": 8.23}}}, "doses": [{"dose": "TiCl4", "sum": "TiCl4(g) + 4 Si* → TiSi2(s) + 2 SiCl2(g)", "steps": [{"step": "TiCl4(g) → TiCl4*", "rev-vdW-DF2": [-0.77, 0.0, 3.8, 3.7, 3.7], "r²SCAN+rVV10": [-0.77, 0.0, 3.8, 3.7, 3.7], "optB88-vdW": [-0.79, 0.0, 3.8, 3.7, 3.7], "RPBE": [0.67, 0.67, -7.5, -6.0, -4.9]}, {"step": "TiCl4* → TiCl3* + Cl*", "rev-vdW-DF2": [-0.07, 0.25, 10.0, 10.5, 10.8], "r²SCAN+rVV10": [-0.07, 0.24, 10.2, 10.6, 10.9], "optB88-vdW": [-0.09, 0.21, 10.5, 10.9, 11.2], "RPBE": [-0.4, 0.0, 13.0, 13.1, 13.1], "bonds_at_the_saddle": "Ti–Cl 3.05 Å", "log10_prefactor": 12.7}, {"step": "TiCl3* → TiCl2* + Cl*", "rev-vdW-DF2": [0.05, 0.23, 9.7, 10.2, 10.5], "r²SCAN+rVV10": [0.05, 0.26, 9.4, 9.9, 10.2], "optB88-vdW": [0.16, 0.32, 8.8, 9.3, 9.8], "RPBE": [0.17, 0.42, 7.7, 8.5, 9.0], "bonds_at_the_saddle": "Ti–Cl 2.62 Å", "log10_prefactor": 12.2}, {"step": "TiCl2* → TiCl* + Cl*", "rev-vdW-DF2": [0.16, 0.42, 8.0, 8.8, 9.3], "r²SCAN+rVV10": [0.17, 0.49, 7.2, 8.1, 8.8], "optB88-vdW": [0.18, 0.43, 7.9, 8.7, 9.3], "RPBE": [0.03, 0.38, 8.4, 9.2, 9.6], "bonds_at_the_saddle": "Ti–Cl 3.36 Å", "log10_prefactor": 12.5}, {"step": "TiCl* → Ti* + Cl*", "rev-vdW-DF2": [1.13, -1.1, 1.2, 2.9], "r²SCAN+rVV10": [1.09, 1.26, -1.2, 1.2, 2.8], "optB88-vdW": [1.18, 1.29, -1.4, 1.0, 2.6], "RPBE": [1.23, 1.39, -2.5, 0.0, 1.9], "bonds_at_the_saddle": "Ti–Cl 3.52 Å", "log10_prefactor": 12.3}, {"step": "Cl* + Si* → SiCl*", "times": "2", "rev-vdW-DF2": [-0.04, 0.4, 8.7, 9.5, 10.0], "r²SCAN+rVV10": [0.01, 0.57, 6.9, 8.0, 8.7], "optB88-vdW": [0.01, 0.39, 8.8, 9.5, 10.0], "RPBE": [-0.04, 0.47, 8.0, 8.9, 9.5], "bonds_at_the_saddle": "Si–Cl 2.59 Å", "log10_prefactor": 13.0}, {"step": "SiCl* + Cl* → SiCl2*", "times": "2", "rev-vdW-DF2": [-0.12, 0.37, 8.5, 9.2, 9.7], "r²SCAN+rVV10": [-0.17, 0.44, 7.8, 8.6, 9.2], "optB88-vdW": [-0.22, 0.32, 9.1, 9.7, 10.1], "RPBE": [-0.22, 0.53, 6.8, 7.8, 8.5], "bonds_at_the_saddle": "Cl–Si 2.44 Å", "log10_prefactor": 12.5}, {"step": "SiCl2* → SiCl2(g)", "times": "2", "rev-vdW-DF2": [1.96, 1.96, -3.2, 0.2, 2.6], "r²SCAN+rVV10": [2.21, 2.21, -6.0, -2.1, 0.7], "optB88-vdW": [1.91, 1.91, -2.7, 0.6, 2.9], "RPBE": [1.26, 1.26, 4.2, 6.3, 7.8], "log10_prefactor": 17.4}, {"step": "Ti* → Ti(s)", "reaction_energy_eV": {"rev-vdW-DF2": 0.23, "r²SCAN+rVV10": 0.38, "optB88-vdW": 0.22, "RPBE": 0.28}}, {"step": "1/2 Ti(s) + Si* → 1/2 TiSi2(s)", "times": "2", "reaction_energy_eV": {"rev-vdW-DF2": -1.08, "r²SCAN+rVV10": -1.14, "optB88-vdW": -1.0, "RPBE": -1.03}}]}, {"dose": "SiH2Cl2", "sum": "4 SiH2Cl2(g) → 8 HCl(g) + 4 Si*", "steps": [{"step": "SiH2Cl2(g) → SiH2Cl2*", "times": "4", "rev-vdW-DF2": [-0.46, 0.0, 4.9, 4.9, 4.8], "r²SCAN+rVV10": [-0.47, 0.0, 4.9, 4.9, 4.8], "optB88-vdW": [-0.42, 0.0, 4.9, 4.9, 4.8], "RPBE": [0.35, 0.35, -2.3, -1.5, -0.9]}, {"step": "SiH2Cl2* → SiH2Cl* + Cl*", "times": "4", "note": "Its top isn't a converged saddle, but is held where a learned potential's was.", "rev-vdW-DF2": [-0.31, 11.1, 11.4, 11.5], "r²SCAN+rVV10": [-0.25, 0.17, 10.6, 10.9, 11.2], "optB88-vdW": [-0.33, 0.17, 10.7, 11.0, 11.2], "RPBE": [-0.28, 0.12, 11.2, 11.4, 11.6], "log10_prefactor": 12.5}, {"step": "SiH2Cl* → SiHCl* + H*", "times": "4", "rev-vdW-DF2": [-0.24, 0.21, 10.7, 11.0, 11.2], "r²SCAN+rVV10": [-0.31, 0.21, 10.6, 10.9, 11.2], "optB88-vdW": [-0.18, 0.25, 10.2, 10.6, 10.9], "RPBE": [-0.25, 11.5, 11.7, 11.8], "bonds_at_the_saddle": "Si–H 2.36 Å", "log10_prefactor": 12.8}, {"step": "SiHCl* → SiCl* + H*", "times": "4", "rev-vdW-DF2": [0.04, 0.51, 7.9, 8.8, 9.4], "r²SCAN+rVV10": [0.12, 0.65, 6.5, 7.6, 8.4], "optB88-vdW": [0.15, 0.63, 6.7, 7.7, 8.5], "RPBE": [0.22, 0.7, 5.9, 7.1, 8.0], "bonds_at_the_saddle": "Si–H 2.32 Å", "log10_prefactor": 13.3}, {"step": "SiCl* → Cl* + Si*", "times": "4", "rev-vdW-DF2": [0.04, 0.44, 8.3, 9.1, 9.7], "r²SCAN+rVV10": [-0.01, 0.55, 7.1, 8.1, 8.8], "optB88-vdW": [-0.01, 0.38, 8.9, 9.6, 10.1], "RPBE": [0.04, 0.5, 7.6, 8.5, 9.2], "bonds_at_the_saddle": "Si–Cl 2.59 Å", "log10_prefactor": 12.9}, {"step": "Cl* + H* → HCl*", "times": "8", "rev-vdW-DF2": [1.05, 1.14, 1.3, 3.4, 4.8], "r²SCAN+rVV10": [1.13, 1.21, 0.6, 2.8, 4.3], "optB88-vdW": [1.04, 1.16, 1.2, 3.3, 4.7], "RPBE": [0.82, 1.04, 2.4, 4.3, 5.6], "bonds_at_the_saddle": "Cl–H 1.44 Å", "log10_prefactor": 13.4}, {"step": "HCl* → HCl(g)", "times": "8", "rev-vdW-DF2": [0.23, 0.23, 11.9, 12.1, 12.3], "r²SCAN+rVV10": [0.23, 0.23, 11.9, 12.1, 12.3], "optB88-vdW": [0.26, 0.26, 11.5, 11.9, 12.1], "RPBE": [-0.03, 0.0, 13.0, 13.1, 13.1], "log10_prefactor": 14.1}]}]}, "competing_reactions": {"fastest_steps_of_each_reactant_and_ligand": {"TiCl4*": [{"step": "TiCl4* → TiCl3* + Cl*", "values": "as above"}, {"step": "TiCl4* → TiCl4(g)", "rev-vdW-DF2": [0.77, 0.77, 8.8, 10.1, 10.9], "r²SCAN+rVV10": [0.77, 0.77, 8.9, 10.1, 11.0], "optB88-vdW": [0.79, 0.79, 8.6, 9.9, 10.8], "RPBE": [-0.67, 0.0, 13.0, 13.1, 13.1], "log10_prefactor": 16.9}, {"step": "TiCl4* + SiH3* → TiCl3* + SiH3Cl*", "note": "In DFT further bonds parted beyond its top.", "rev-vdW-DF2": [0.31, 0.4, 7.9, 8.6, 9.1], "r²SCAN+rVV10": [0.33, 0.39, 8.0, 8.7, 9.1], "optB88-vdW": [0.16, 0.43, 7.6, 8.3, 8.8], "RPBE": [-0.29, 0.3, 8.9, 9.4, 9.8], "bonds_at_the_saddle": "Ti–Cl 3.21 Å, Cl–Si 2.82 Å", "log10_prefactor": 12.1}], "SiH2Cl2*": [{"step": "SiH2Cl2* → SiHCl2* + H*", "note": "Its lowest proposed path had no saddle. Any further barrier is the height of a pose on that path over the lowest one.", "rev-vdW-DF2": [-0.51, 0.0, 12.7, 12.7, 12.6], "r²SCAN+rVV10": [-0.47, 0.0, 12.7, 12.7, 12.6], "optB88-vdW": [-0.53, 0.0, 12.9, 12.8, 12.8], "RPBE": [-0.44, 0.0, 13.0, 13.1, 13.1], "log10_prefactor": 12.7}, {"step": "SiH2Cl2* → SiH2Cl2(g)", "rev-vdW-DF2": [0.46, 0.46, 11.5, 12.3, 12.8], "r²SCAN+rVV10": [0.47, 0.47, 11.5, 12.2, 12.8], "optB88-vdW": [0.42, 0.42, 12.0, 12.7, 13.1], "RPBE": [-0.35, 0.0, 13.0, 13.1, 13.1], "log10_prefactor": 16.3}, {"step": "SiH2Cl2* → SiH2Cl* + Cl*", "values": "as above"}]}, "the_precursor_alone": {"gases_given_off_less_taken_up_per_nm2": {"TiCl3(g)": 2.5, "TiCl4(g)": -1.9, "SiCl2(g)": 0.0064}, "left_on_each_nm2": {"Si*": 5.5}, "one_of_its_routes": "1/3 TiSi2(s) + TiCl4(g) → 4/3 TiCl3(g) + 2/3 Si*", "steps": [{"step": "TiCl4(g) → TiCl4*", "values": "as above"}, {"step": "TiCl4* → TiCl3* + Cl*", "values": "as above"}, {"step": "TiCl3* → TiCl3(g)", "times": "4/3", "rev-vdW-DF2": [1.95, 1.95, -3.0, 0.4, 2.8], "r²SCAN+rVV10": [1.8, 1.8, -1.3, 1.8, 4.0], "optB88-vdW": [1.98, 1.98, -3.3, 0.2, 2.6], "RPBE": [0.89, 0.89, 8.3, 9.7, 10.7], "log10_prefactor": 17.6}, {"step": "1/2 TiSi2(s) → 1/2 Ti(s) + Si*", "times": "2/3", "reaction_energy_eV": {"rev-vdW-DF2": 1.08, "r²SCAN+rVV10": 1.14, "optB88-vdW": 1.0, "RPBE": 1.03}}, {"step": "Ti(s) → Ti*", "times": "1/3", "reaction_energy_eV": {"rev-vdW-DF2": -0.23, "r²SCAN+rVV10": -0.38, "optB88-vdW": -0.22, "RPBE": -0.28}}, {"step": "Ti* + Cl* → TiCl*", "times": "1/3", "rev-vdW-DF2": [-1.13, 11.3, 11.5, 11.7], "r²SCAN+rVV10": [-1.09, 0.17, 10.8, 11.2, 11.4], "optB88-vdW": [-1.18, 0.11, 11.5, 11.7, 11.8], "RPBE": [-1.23, 0.16, 11.0, 11.3, 11.5], "bonds_at_the_saddle": "Ti–Cl 3.52 Å", "log10_prefactor": 12.6}, {"step": "TiCl* + Cl* → TiCl2*", "times": "1/3", "rev-vdW-DF2": [-0.16, 0.26, 9.8, 10.3, 10.6], "r²SCAN+rVV10": [-0.17, 0.32, 9.1, 9.7, 10.1], "optB88-vdW": [-0.18, 0.24, 10.0, 10.4, 10.7], "RPBE": [-0.03, 0.34, 8.9, 9.5, 10.0], "bonds_at_the_saddle": "Ti–Cl 3.36 Å", "log10_prefactor": 12.6}, {"step": "TiCl2* + Cl* → TiCl3*", "times": "1/3", "rev-vdW-DF2": [-0.05, 0.18, 10.3, 10.6, 10.9], "r²SCAN+rVV10": [-0.05, 0.21, 10.0, 10.4, 10.7], "optB88-vdW": [-0.16, 0.17, 10.5, 10.8, 11.0], "RPBE": [-0.17, 0.25, 9.6, 10.0, 10.4], "bonds_at_the_saddle": "Ti–Cl 2.62 Å", "log10_prefactor": 12.3}]}, "by_thermodynamics": {"about": "Each reactant's most favourable overall reaction by itself or with the film, whatever its rate, among the calculated solids and this network's gases, by rev-vdW-DF2's free energy at 300 °C.", "TiCl4": "none", "SiH2Cl2": {"reaction": "1/2 TiSi2(s) + SiH2Cl2(g) → 2 Si(s) + 1/2 TiCl4(g) + H2(g)", "electronic energy, and free energy at 200, 300 and 400 °C with each gas at 1 bar, in eV": {"rev-vdW-DF2": [-0.24, -0.46, -0.5, -0.54], "r²SCAN+rVV10": [-0.2, -0.42, -0.46, -0.5], "optB88-vdW": [-0.43, -0.65, -0.69, -0.73], "RPBE": [-0.35, -0.39, -0.43]}}}, "decomposition_in_the_gas": {"method": "Single points in Gaussian bases in our DFT code, on PBE0-D3(BJ) structures, for the single steps that a search with the learned potential OrbMol-v2 found likeliest. Saddles have transition-state theory's rates, and bonds that break without one a ceiling, from rejoining at every collision. The rates are for 10 Pa of the vapour in 100 Pa of N2, and are forward ones alone, so less is lost where the products rejoin. Surfaces, chains and routes of several steps aren't counted, and can be far faster. Against 5 measured rates of silanes' and aluminium alkyls' eliminations at high pressure, the rates were off by a mean factor of 18.1 in ωB97M-V, 19.8 in PBE0-D3(BJ) and 86.0 in r²SCAN-D4. As free-energy barriers, in ωB97M-V, 8 differences between them of over 0.2 eV (0.68 on average) were 29% off, and 100% had the right sign. So ωB97M-V missed our pass mark (tenfold, with differences under 50% off and 85% right in sign). No transition metal's rate was checked, nor the slowing at low pressure. These rates aren't in the simulation.", "TiCl4": {"fastest_at_400_°C": "TiCl4 → TiCl3 + Cl", "log10 of a ceiling on the calculated channels' forward rate per second at 200, 300 and 400 °C": {"ωB97M-V": [-22.1, -15.8, -11.4], "PBE0-D3(BJ)": [-23.9, -17.2, -12.6], "r²SCAN-D4": [-27.6, -20.2, -15.1], "ωB97M(2)": [-24.8, -17.9, -13.2], "CCSD(T)": [-24.4, -17.6, -13.0]}}, "SiH2Cl2": {"fastest_at_400_°C": "SiH2Cl2 → SiHCl + HCl", "log10 of the calculated channels' forward rate per second at 200, 300 and 400 °C": {"ωB97M-V": [-18.9, -13.3, -9.4], "PBE0-D3(BJ)": [-17.4, -12.1, -8.4], "r²SCAN-D4": [-18.2, -12.7, -8.9], "ωB97M(2)": [-19.7, -14.0, -10.0], "CCSD(T)": [-19.3, -13.6, -9.7]}}}}, "simulated_growth": {"about": "Simulated every 25 °C. Growth is the metal's atoms a nm² in the last cycle, and counts from 0.15. It's unlimited, as in chemical vapour deposition, if it's over 30 or if a dose of the precursor by itself still deposits over a quarter as much after 200 to 1,900 s of it, on the shared steps, which lack any traps or routes that this cycle's add. That deposit may then still be changing, by tenfold or more. What one reactant deposits otherwise is named at about that share, and etching is a net loss of the metal. Such rates assume an endless supply of gas. Self-limited growth needn't be saturated, since the cycle may clear the residues that stop a reactant by itself. A window is where growth is self-limited, the metal's share of the deposit is within 9 at.% of the film's, the precursor doesn't go on depositing with its residues, and no foreign solid is named. One is named only if it's favoured at the end of every dose (in unlimited growth, of the precursor's), among the elements and the incomplete set of compounds, nearly all binary, that were calculated. The face also has to hold over one atom a nm² of each of its foreign elements, even if only in whole ligands, so a solid may be favoured within a window too. Of several, the one that gains most for each of its atoms is named, though another may be more stable. All four functionals put every checked deposition from a halide, a carbonyl or RuO4 too far uphill, by about half of its enthalpy's mean size, so a lack of growth, or etching, may be false even where they agree.", "doubt": "Near or below the simulated amounts of Cl* and Si*, DFT's layers rebuild the face or react, so their saturation is unsure, and a real face may go on reacting.", "rev-vdW-DF2": {"outcomes": {"50 to 400 °C": "no growth of TiSi2", "425 to 500 °C": "etching", "525 to 650 °C": "etching; a dose converts or removes nearly all of the main solid within reach, so the amounts may depend on that assumed depth"}, "°C": [100, 150, 200, 250, 300, 350], "Ti in a cycle": [0, 0, 0, 0, 0.0053, 0], "Si in a cycle": [0, 0, 0, 0.007, 0.011, 0], "Ti from the precursor alone": [0, 0.0066, 0.015, 0, -0.015, "etches all within reach", "etches all within reach"], "at_400_°C_where_the_cycles_give_no_growth": {"left_on_each_nm2": {"Si*": 9.0}, "most_limiting_step": "SiH2Cl2* → SiH2Cl* + Cl*, in the dose and purge of SiH2Cl2. Its barrier on the bare face is 0.13 eV. Made ten times faster both ways, it raises the growth a few cycles later from -0.073 to 0.16, the most of 19 tried that pile up no residue. Over the last 20 of 200 more cycles the mean growth is 0.16 with that haste, and -0.073 without."}}, "r²SCAN+rVV10": {"outcomes": {"50 to 350 °C": "no growth of TiSi2", "375 to 475 °C": "etching", "500 to 650 °C": "etching; a dose converts or removes nearly all of the main solid within reach, so the amounts may depend on that assumed depth"}, "°C": [100, 150, 200, 250, 300, 350], "Ti in a cycle": [0, 0, 0, 0, 0, -0.092, -0.45], "Si in a cycle": [0, 0, 0, 0, -0.0093, -0.89], "Ti from the precursor alone": [0, 0, -0.023, "etches all within reach", "etches all within reach", "etches all within reach"], "at_350_°C_where_the_cycles_give_no_growth": {"left_on_each_nm2": {"Si*": 8.9, "Cl*": 0.2}}}, "optB88-vdW": {"outcomes": {"50 to 375 °C": "no growth of TiSi2", "400 to 450 °C": "etching", "475 to 650 °C": "etching; a dose converts or removes nearly all of the main solid within reach, so the amounts may depend on that assumed depth"}, "°C": [100, 150, 200, 250, 300, 350], "Ti in a cycle": [0, 0, 0, 0, 0, -0.036, -0.37], "Si in a cycle": [0, 0, 0, 0, 0, -0.74], "Ti from the precursor alone": [0, 0, 0, 0, -0.024, "etches all within reach", "etches all within reach"], "at_375_°C_where_the_cycles_give_no_growth": {"left_on_each_nm2": {"Si*": 8.9}}}, "RPBE": {"outcomes": {"50 to 650 °C": "no growth of TiSi2"}, "°C": [100, 150, 200, 250, 300, 350], "Ti in a cycle": [0, 0, 0, 0, 0, 0, 0], "Si in a cycle": [0, 0.0058, 0, 0, 0, 0, 0], "Ti from the precursor alone": [0, 0, 0, 0, 0, 0, 0], "still_changing_in_the_last_cycle": "200 °C", "at_400_°C_where_the_cycles_give_no_growth": {"left_on_each_nm2": {"Si*": 8.9}}}, "rev-vdW-DF2, if every adsorbate crowds every other": {"50 to 400 °C": "no growth of TiSi2", "425 to 575 °C": "etching", "600 to 650 °C": "no growth of TiSi2"}, "rev-vdW-DF2, if a metal atom can join or leave the film with one halogen, as at a kink": {"50 to 400 °C": "no growth of TiSi2", "425 to 500 °C": "etching", "525 to 650 °C": "etching; a dose converts or removes nearly all of the main solid within reach, so the amounts may depend on that assumed depth"}}, "one_simulated_cycle": {"about": "Only the largest amounts are given.", "doses": [{"dose": "TiCl4", "gases_given_off_less_taken_up": {"TiCl3(g)": 1.1, "TiCl4(g)": -1.0, "SiCl2(g)": 0.41}, "left_after_its_purge": {"Si*": 8.8}, "change_in_solids": {"TiSi2(s)": -0.2, "TiSi(s)": 0.09}}, {"dose": "SiH2Cl2", "gases_given_off_less_taken_up": {"SiH2Cl2(g)": -81, "H2(g)": 80, "SiCl2(g)": 80, "HCl(g)": 0.5, "TiCl4(g)": 0.0068}, "left_after_its_purge": {"Si*": 9.0}, "change_in_solids": {"TiSi(s)": -0.09}}]}, "simulated_window_up_to_400_°C": {"rev-vdW-DF2": "none", "r²SCAN+rVV10": "none", "optB88-vdW": "none", "RPBE": "none", "agreement": "No functional has one.", "rev-vdW-DF2, if every adsorbate crowds every other": "none", "rev-vdW-DF2, if the steps whose tops weren't found have no barrier": "none", "rev-vdW-DF2, if a metal atom can join or leave the film with one halogen, as at a kink": "none"}}